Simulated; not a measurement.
{"formula": "LaRhN3", "space_group": "Cmmm", "property": "optical response and colour of a metal", "method": {"name": "r²SCAN", "program": "dft", "known_error": "In our tests on 21 metals, its reflectance near 633 nm missed the measured one by 4 percentage points in the median, but by 19 to 28 in copper, TiN and AuAl₂, and in an earlier test by 38 in VN."}, "notes": ["The spectrum is that of independent particles, without local fields or spin–orbit coupling. The free electrons' damping isn't calculated, but taken as 0.1 eV. The transitions between bands are smeared by 0.1 eV, and their lifetimes, which would smooth peaks and dips, are left out.", "A reflectance is a flat surface's at normal incidence, and the colour is that of its mirror reflection in daylight. They and ε are means over polarisations. The film is free-standing and has that mean ε, and the sunlight is AM1.5G. The sphere is far smaller than the wavelength, and a value for a range is a mean over photon energy. The dip is the lowest clear local minimum from 390 to 750 nm, and its place is only rough.", "r²SCAN misplaces the f levels of La, so the transitions from or to them are unreliable.", "The lowest plasmon is taken as the first energy at which ε₁ rises through zero with an ε₂ under 2, or under 5 if that zero is sharp. The strongest peak of energy loss can lie far higher. Over 8 eV ε₁ often grazes zero, so the plasmon can be many eV wide, and another zero could have counted. Its energy hasn't been tested against measurement."], "structure": {"cell": {"a": 5.71, "b": 14.126, "c": 3.478}, "sites": [["La", "4i", 0, 0.1659, 0], ["Rh", "4j", 0, 0.3569, 0.5], ["N", "4f", 0.25, 0.25, 0.5], ["N", "8q", 0.2375, 0.4576, 0.5]], "relaxed_in": "r²SCAN", "starting_structure": "a calculated one from the Alexandria database"}, "values": {"unscreened_plasma_energy_of_free_electrons_eV": 2.62, "least_unscreened_plasma_energy_over_polarisations_eV": 2.06, "polarisation_of_plasmon_and_onset": "along b", "lowest_plasmon_eV": 11.63, "interband_onset_eV": null, "reflectance_percent": {"450 nm": 43, "550 nm": 42, "633 nm": 37, "650 nm": 37}, "permittivity_at_633_nm": {"ε1": 4.9, "ε2": 13}, "dip_in_reflectance": {"wavelength_nm": 650, "reflectance_percent": 37}, "interband_ε2": {"0.5 eV": 22, "0.75 eV": 29, "1 eV": 23, "1.25 eV": 17, "1.5 eV": 17, "2 eV": 13, "3 eV": 8.2, "5 eV": 5.0}, "colour_CIELAB": {"L*": 71, "a*": -3, "b*": -2, "C*": 4}, "sunlight_absorbed_by_an_opaque_piece_percent": 56, "daylight_through_a_10_nm_film_percent": 31, "width_of_hyperbolic_range_eV": 0.0, "absorption_of_a_small_sphere_in_water_um2_per_um3": {"400 to 700 nm": 17, "700 to 1350 nm": 7.4}, "mean_interband_ε2_from_800_to_2500_nm": 22}, "ground_state": {"method": "r²SCAN", "program": "dft", "energy_above_hull_meV_per_atom": 51, "magnetic_order": "none"}, "notes_on_the_results": {"notes": ["The free electrons' plasma energy is 2.62 eV (2.1 along a, 3.4 along b and 2.2 along c). The plasmon is given for light polarised along b, where the crystal conducts best. That polarisation's ε₁ first rises through zero at 0.47 eV, but with an ε₂ of 49 that is too damped to count as a plasmon. The lowest zero that is sharp, or has little loss, is the plasmon at 11.63 eV.", "Up to 8 eV, the mean ε₂ of the transitions between bands has local peaks of 30 at 0.8 eV and 4.8 at 6.8 eV. For light polarised along b, the ε₂ of the transitions between bands is already over 1 at 0.3 eV, the lowest energy that is looked at, so no onset is given. A clear window, in which it stays under 1 just above the plasmon, is looked for only where the plasmon lies under 5 eV.", "At 633 nm, by axis, ε is 5.1 + 9.0i along a, 5.0 + 25i along b and 4.5 + 4.8i along c. Depending on the polarisation, it reflects 34% along a, 54% along b and 23% along c, a contrast of 31 points.", "Between 0.5 and 5 eV, a small sphere of it in water absorbs with its most prominent peak at 1.80 eV, where its cross-section for each volume is 12 μm² per μm³ and ε is 1.1 + 9.9i for the polarisation that absorbs most. By 5 eV that cross-section has risen further, to 58. The sphere's plasmon needs ε₁ near −3.5 and a small ε₂.", "From 2.16 eV to 6.06 eV, ε₁ is negative for one polarisation and positive for another, and that is the widest of several such stretches. But to count as hyperbolic it has to be larger in size than ε₂ in both, and no such range is 0.05 eV wide. Within that stretch it comes nearest at 3.16 eV, where ε is 1.1 + 6.2i along a, −6.2 + 10i along b and 3.2 + 5.0i along c."]}, "run_times": {"this_property": ["r²SCAN single point with independent-particle optics (10 atoms, 432 k-points, 216-point k-mesh for the optics, 122 bands, k·p interpolation between the k-points): 2.4 min on 4 vCPUs (Intel Xeon)."]}}